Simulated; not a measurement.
{"formula": "Hf3Fe2Ru", "space_group": "P4/mmm", "property": "magnetic ground state among collinear orders", "method": {"name": "r²SCAN", "program": "dft", "known_error": "On metals of V to Ni other than oxides and halides in our tests, it told rightly whether a magnet has a net moment or is an antiferromagnet in 82 of 96, made strong magnets' net moments 14% too large on average, and gave moments to 13 of 22 that have no magnetic order. Its competing phases and elements may have used any of our builds. Put on one zero, their energies agreed within 0.13 meV per atom in nine of ten, but about one magnetic run in fifty ended in another state."}, "notes": ["The moments are spins alone, and a site's is that within a sphere whose radius is about 0.4 of its atom's shortest bond.", "A label such as Hf2 counts that element's sites, in the structure's order.", "The values with spin–orbit coupling rest on a further run, with no atom moved and the spins started along c. All the others leave it out.", "r²SCAN puts the magnetic metals Cr, Fe and Co too low in energy beside many of their compounds, so one that has been made can seem unstable, most of all where that element is among its competing phases.", "Plain r²SCAN's moments in the antiferromagnetic metals that we tested were about right where the measured ones are large, but 1 to 2 μB too high where those are about 2 μB or less. Plain r²SCAN also gives moments, small or large, to many metals that have no magnetic order."], "caution": "Some of these results are doubtful; see the notes after them.", "structure": {"cell": {"a": 3.183, "c": 9.449}, "sites": [["Hf", "1a", 0, 0, 0], ["Hf", "2g", 0, 0, 0.3271], ["Fe", "2h", 0.5, 0.5, 0.1645], ["Ru", "1d", 0.5, 0.5, 0.5]], "relaxed_in": "r²SCAN", "starting_structure": "a calculated one from the Alexandria database"}, "values": {"magnetic_order": "antiferromagnetic", "kind_of_order_is_decided_in_this_method": true, "net_moment_μB_per_formula_unit": 0.0, "site_moments_μB": {"Hf2": [0.14, -0.14], "Fe": [1.11, -1.11]}, "with_spin_orbit": {"sizes_of_spin_moments_μB": {"Fe": 1.1}}, "without_it_on_the_same_k_points": {"sizes_of_spin_moments_μB": {"Fe": 1.1}}, "list_of_orders": [{"order": "the ground state's order (spins opposed in all of the Fe–Fe pairs at 3.12 Å, none at 3.18 Å and 1/5 at 6.35 Å)", "energy_meV_per_magnetic_atom": -28}, {"order": "spins opposed in all of the Fe–Fe pairs at 3.12 Å, none at 3.18 Å and none at 6.35 Å", "energy_meV_per_magnetic_atom": -27}, {"order": "spins opposed in none of the Fe–Fe pairs at 3.12 Å, half at 3.18 Å and 1/5 at 6.35 Å (0.8 μB on Fe)", "energy_meV_per_magnetic_atom": -11.3}, {"order": "spins opposed in none of the Fe–Fe pairs at 3.12 Å, half at 3.18 Å and none at 6.35 Å", "energy_meV_per_magnetic_atom": -9.2}, {"order": "parallel spins (0.8 μB on Fe)", "energy_meV_per_magnetic_atom": 0}]}, "ground_state": {"method": "r²SCAN", "program": "dft", "energy_above_hull_meV_per_atom": 42}, "notes_on_the_results": {"notes": ["By their coarse meshes of k-points, the list's energies can be several meV off.", "Spins are opposed in all of the Fe–Fe pairs at 3.11 Å and in none at 3.18 Å. The spins form alternating (001) layers, 3.1 to 6.3 Å apart.", "This is the lowest state found from 18 collinear starts. The list's distances and energies, per Fe, are from rougher runs with fewer k-points, on the structure relaxed from parallel spins. With the two compared states relaxed and with the full k-points, this state lies 30 meV per Fe below parallel spins. The list leaves out further states, from −6.2 up."]}}